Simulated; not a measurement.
{"formula": "Ca2MgTeO6", "space_group": "P2_1/c", "property": "Seebeck coefficient against doping and temperature", "of": {"carriers": "electrons"}, "method": {"name": "Boltzmann equation at a constant relaxation time, on HSE06's bands with spin–orbit coupling, as our own script fitted them to its levels and r²SCAN's", "program": "The DFT code and BoltzTraP2 26.3.1", "known_error": "In our only tests with gaps over 1 eV in r²SCAN, on three oxides and TiCoSb, whose gaps reach 2.2 eV, it fell short of all 14 measured coefficients, typically by a third."}, "notes": ["BoltzTraP2 interpolated the bands from 157 k-points that symmetry leaves distinct, and misses further points near the edges by about 4 meV.", "Each mass is that of one parabolic band with as many electrons and the same conductivity or Seebeck coefficient.", "The values without an axis are for grains of all orientations side by side. In so low a symmetry the axes are the conductivity's principal ones, which are found anew at each doping and temperature.", "While one sign of carrier conducts, the coefficient depends on how the relaxation time changes with energy, and not on its length. The second set of values has scattering in proportion to the density of states, which in doped crystals missed measurements by more, nearly always falling short, and sometimes had the wrong sign.", "The highest power factor is sought among the dopings of 10¹⁷ to 10²¹ per cm³ that give the coefficient the carriers' own sign, and leave the Fermi level within 0.5 eV of the gap.", "Doping only moves the Fermi level in the static crystal's bands, which is crude at 10²¹ per cm³. Phonon drag and polarons are left out, and whether the crystal can be so doped or so heated isn't calculated.", "The remaining notes are on the crystal's structure and ground state.", "The gap in r²SCAN is typically 20 to 30% too narrow, by our tests."], "caution": "Some of these results are doubtful; see the notes after them.", "structure": {"cell": {"a": 5.431, "b": 5.558, "c": 9.436, "beta": 124.98}, "sites": [["Ca", "4e", 0.2371, 0.0487, 0.7487], ["Mg", "2a", 0, 0, 0], ["Te", "2d", 0.5, 0, 0.5], ["O", "4e", 0.171, 0.1962, 0.4562], ["O", "4e", 0.259, 0.7169, 0.4514], ["O", "4e", 0.3485, 0.0285, 0.26]], "relaxed_in": "r²SCAN", "starting_structure": "a calculated one from the Alexandria database"}, "values": {"net_doping_per_cm3": [1e+18, 1e+19, 1e+20, 1e+21], "seebeck_coefficient_microvolt_per_K": {"300 K": [-412, -221, -73, null], "600 K": [-504, -308, -132, null], "900 K": [-558, -361, -177, null]}, "seebeck_coefficient_with_scattering_by_density_of_states_microvolt_per_K": {"300 K": [-362, -176, -45, null], "600 K": [-452, -257, -90, null], "900 K": [-503, -307, -126, null]}, "seebeck_coefficient_by_axis_microvolt_per_K": {"best conducting": {"300 K": [-413, -221, -74, null], "600 K": [-504, -308, -133, null], "900 K": [-559, -362, -177, null]}, "second": {"300 K": [-412, -221, -73, null], "600 K": [-503, -308, -132, null], "900 K": [-558, -362, -177, null]}, "third": {"300 K": [-412, -221, -73, null], "600 K": [-503, -307, -132, null], "900 K": [-557, -360, -175, null]}}, "conductivity_over_relaxation_time_1e18_per_ohm_m_s": {"300 K": [0.051, 0.51, 4.8, null], "600 K": [0.049, 0.49, 4.6, null], "900 K": [0.046, 0.46, 4.4, null]}, "conductivity_over_relaxation_time_by_axis_1e18_per_ohm_m_s": {"best conducting": {"300 K": [0.057, 0.56, 5.3, null], "600 K": [0.054, 0.54, 5.2, null], "900 K": [0.052, 0.51, 4.9, null]}, "second": {"300 K": [0.05, 0.49, 4.6, null], "600 K": [0.047, 0.47, 4.4, null], "900 K": [0.045, 0.44, 4.3, null]}, "third": {"300 K": [0.048, 0.47, 4.4, null], "600 K": [0.045, 0.45, 4.3, null], "900 K": [0.043, 0.43, 4.1, null]}}, "fermi_level_above_the_conduction_band_bottom_eV": {"300 K": [-0.06, 0.01, 0.14, null], "600 K": [-0.17, -0.05, 0.12, null], "900 K": [-0.31, -0.13, 0.09, null]}, "conductivity_mass_in_electron_masses": {"300 K": [0.55, 0.55, 0.59, null], "600 K": [0.58, 0.58, 0.61, null], "900 K": [0.61, 0.61, 0.64, null]}, "seebeck_mass_in_electron_masses": {"300 K": [0.53, 0.53, 0.55, null], "600 K": [0.54, 0.54, 0.55, null], "900 K": [0.55, 0.55, 0.56, null]}, "highest_power_factor_over_relaxation_time_1e10_W_per_m_K2_s": {"300 K": 3.0, "600 K": 8.1, "900 K": 14}, "doping_at_that_power_factor_per_cm3": {"300 K": 4e+19, "600 K": 1e+20, "900 K": 2e+20}, "seebeck_coefficient_at_that_power_factor_microvolt_per_K": {"300 K": -130, "600 K": -135, "900 K": -137}, "gap_of_these_bands_eV": 5.19}, "ground_state": {"method": "r²SCAN", "program": "dft", "energy_above_hull_meV_per_atom": 0, "magnetic_order": "none"}, "notes_on_the_results": {"notes": ["The bands are r²SCAN's, corrected by a fit to HSE06's own levels at 38 k-points. Near the edges the fit misses a point that is left out of it by about 4 meV, on average.", "The bands have a gap of 5.19 eV, against a gap of 4.12 eV in r²SCAN with spin–orbit coupling.", "Within 0.3 eV of their bottom, the conduction bands have minima at Γ (one valley).", "A null Seebeck coefficient at one doping is where the Fermi level would lie over 0.5 eV beyond the gap, which wasn't calculated."]}, "run_times": {"this_property": ["r²SCAN+SOC single point with band energies, 6 runs (20 atoms, 36 k-points): from 12 s (bands at 10 k-points) to 45 s (bands at 92 k-points) on 16 vCPUs, summing to 2.1 min.", "Gaussian-process model of a hybrid's correction to the bands, 3 runs: 1 to 2 s each on 4 vCPUs (Intel Xeon), summing to 4 s.", "HSE06+SOC single point with band energies, 3 runs (20 atoms, 18 k-points, light settings): from 73 s (bands at 12 k-points) to 1.9 min (bands at 9 k-points) on 16 vCPUs (AMD EPYC), summing to 4.6 min.", "BoltzTraP2, band interpolation and Boltzmann transport (20 atoms, 17 bands, 157 irreducible k-points): 6 s on 4 vCPUs (Intel Xeon).", "BoltzTraP2, band interpolation and search for valleys (20 atoms, 17 bands, 157 irreducible k-points): 3 s on 4 vCPUs (Intel Xeon).", "Together these used 1.8 vCPU-hours."]}}